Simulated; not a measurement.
{"formula": "Na2MnGeCl6", "space_group": "R3", "property": "relaxed structure and formation energy", "method": {"name": "r²SCAN+U (U = 1.7 eV on Mn)", "program": "dft", "known_error": "On oxides and halides with a U in our tests, it missed measured formation enthalpies by 0.03 eV per atom and volumes by 1% on average. Its competing phases and elements may have used any of our builds. Put on one zero, their energies agreed within 0.13 meV per atom in nine of ten, but about one magnetic run in fifty ended in another state."}, "notes": ["A learned potential took the relaxation's first steps, and DFT finished it. No distortion of lower symmetry was looked for, except any that an order of spins or orbitals brings, so the crystal may be unstable against one.", "The hull is built from a list of measured and predicted phases of these elements, in the same method. Most of those were relaxed by a learned potential and then loosely by DFT, which in a few left the potential's cell as it was.", "The energies of the metals with a U, and of O₂, F₂ and Cl₂, each have a shift that is fitted to measured formation enthalpies.", "A label such as Na1 counts that element's sites, in the structure's order.", "The formation energy is relative to bcc Na, Mn's fitted energy, diamond Ge and Cl₂'s fitted energy.", "Our list of phases has no other structure of this formula, so none was compared.", "Its gap is called direct or indirect in the zone of the magnetic cell, which is twice as large as the crystal's primitive cell and folds its bands.", "In our tests on five chlorides and bromides, the gap in r²SCAN with a U was up to 1.5 eV too narrow.", "r²SCAN+U can choose the wrong magnetic order, or give one to a crystal that really has none."], "structure": {"cell": {"a": 6.776, "c": 18.209}, "sites": [["Na", "3a", 0, 0, 0], ["Na", "3a", 0, 0, 0.4941], ["Mn", "3a", 0, 0, 0.6986], ["Ge", "3a", 0, 0, 0.2011], ["Cl", "9b", 0.0008, 0.37, 0.4339], ["Cl", "9b", 0.05, 0.6999, 0.2723]], "relaxed_in": "r²SCAN+U (U = 1.7 eV on Mn)", "before_relaxation": {"source": "a calculated one from the Alexandria database", "space_group": "R3", "cell": {"a": 6.841, "c": 18.268}, "sites": [["Na", "3a", 0, 0, 0], ["Na", "3a", 0, 0, 0.4949], ["Mn", "3a", 0, 0, 0.7016], ["Ge", "3a", 0, 0, 0.2034], ["Cl", "9b", 0.0031, 0.3778, 0.4368], ["Cl", "9b", 0.0561, 0.7049, 0.2757]]}}, "values": {"formation_energy_eV_per_atom": -1.556, "energy_above_hull_meV_per_atom": 44, "band_gap_eV": 3.63, "gap_is_direct": false, "least_direct_gap_eV": 3.69, "density_g_per_cm3": 2.66, "volume_Å3_per_atom": 24.13, "magnetic_order": "antiferromagnetic", "kind_of_order_is_decided_in_this_method": true, "net_moment_μB_per_formula_unit": 0.0, "dimensions_of_bonding": 3, "is_polar": true, "nearest_neighbours_Å": {"Mn–Cl": 2.48, "Ge–Cl": 2.57, "Na–Cl": 2.73}, "neighbours": {"Na1": "6 Cl (3 at 2.78 and 3 at 2.82 Å) [NaCl₆ octahedron, angles 80 to 105°]", "Na2": "6 Cl (3 at 2.73 and 3 at 2.88 Å) [NaCl₆ octahedron, angles 76 to 105°]", "Mn": "6 Cl (3 at 2.48 and 3 at 2.65 Å) [MnCl₆ octahedron, angles 84 to 97°]", "Ge": "6 Cl (3 at 2.57 and 3 at 2.82 Å) [GeCl₆ octahedron, angles 83 to 97°]", "Cl1": "1 Mn at 2.48 Å, 2 Na at 2.73 and 2.82 Å and 1 Ge at 2.82 Å", "Cl2": "1 Ge at 2.57 Å, 1 Mn at 2.65 Å and 2 Na at 2.78 and 2.88 Å"}, "shortest_distances_of_other_pairs_Å": {"Na–Ge": 3.66, "Na–Mn": 3.72}, "lowest_mixture_of_other_formulas": [{"formula": "Na2MnCl4", "space_group": "Cmmm", "share_of_atoms": 0.7, "formation_energy_eV_per_atom": -1.901, "structure_is_from": "Alexandria"}, {"formula": "GeCl4", "space_group": "P2_1/c", "share_of_atoms": 0.25, "formation_energy_eV_per_atom": -1.079, "structure_is_from": "the Materials Project"}, {"formula": "Ge", "share_of_atoms": 0.05}], "energy_above_that_mixture_meV_per_atom": 44}, "notes_on_the_results": {"notes": ["Through its 6 Cl, Na1 shares a face with 1 Ge, edges with 3 Mn, and corners with 6 Na (Na–Cl–Na 123 to 125°) and 3 Ge. Through its 6 Cl, Na2 shares a face with 1 Mn, edges with 3 Ge, and corners with 6 Na (Na–Cl–Na 123 to 125°) and 3 Mn. Through its 6 Cl, Mn shares a face with 1 Na, edges with 3 Na, and corners with 3 Na and 6 Ge. Through its 6 Cl, Ge shares a face with 1 Na, edges with 3 Na, and corners with 3 Na and 6 Mn.", "The Na₂MnCl₄ in the mixture lies 8 meV per atom below a measured form, which is in space group Pbam (COD 2106200).", "Occupations of the d shells' natural orbitals, out of 1 for each spin, with U = 1.7 eV on Mn: Mn, majority 1.00 × 3, 0.99 × 2 and minority 0.09 × 2, 0.03, 0.02 × 2."]}, "run_times": {"relaxation_and_ground_state": ["The learned potential PET-OMat, first guess at the structure, which DFT may not use (10 atoms): 9 s on 4 vCPUs (AMD EPYC).", "r²SCAN+U single point, 4 runs (spin-polarised): from 6 s (10 atoms, 50 k-points, light settings) to 15 s (10 atoms, 50 k-points) on 4 vCPUs (AMD EPYC), summing to 36 s.", "r²SCAN+U single point, 5 runs (spin-polarised): from 6 s (20 atoms, 32 k-points, light settings) to 19 s (20 atoms, 100 k-points) on 16 vCPUs, summing to 50 s.", "r²SCAN+U relaxation (10 atoms, 50 k-points, spin-polarised, 5 steps): 9 s on 16 vCPUs (Intel Xeon).", "r²SCAN+U single point with band energies, 2 runs (20 atoms, 100 k-points, spin-polarised): 29 s (bands at 43 k-points) and 78 s (bands at 89 k-points) on 16 vCPUs.", "Together these used 47 vCPU-minutes."]}}